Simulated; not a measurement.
{"formula": "C21H13N3O2", "space_group": "P-1", "property": "spin–orbit splittings at the band edges", "method": {"name": "r²SCAN with spin–orbit coupling", "program": "dft", "known_error": "In our tests on 11 semiconductors with no atom heavier than tellurium, r²SCAN's split-off energies were typically 5% under the measured ones (in Carrier and Wei, arXiv:cond-mat/0403409), while its gaps are usually too narrow, and its spin splittings have had only one test against measurement (Sakano et al., arXiv:1205.3005)."}, "notes": ["The bands, and so the gap, were made self-consistent with spin–orbit coupling, with no atom moved.", "The crystal has an inversion, which with time reversal keeps every level twofold, so no band's spins are split.", "Coordinates of k are in the reciprocal axes of the conventional cell."], "caution": "The crystal's structure or ground state is in some doubt; see the notes after the results.", "structure": {"cell": {"a": 7.438, "b": 10.595, "c": 11.339, "alpha": 63.12, "beta": 69.21, "gamma": 88.1}, "sites": [["C", "2i", 0.0275, 0.2689, 0.1318], ["C", "2i", 0.0149, 0.4748, 0.1711], ["C", "2i", 0.1204, 0.3933, 0.1114], ["C", "2i", 0.1836, 0.5678, 0.7471], ["C", "2i", 0.1709, 0.7714, 0.7872], ["C", "2i", 0.179, 0.1437, 0.8145], ["C", "2i", 0.1849, 0.2789, 0.57], ["C", "2i", 0.1881, 0.2843, 0.4459], ["C", "2i", 0.2077, 0.1525, 0.6778], ["C", "2i", 0.211, 0.1606, 0.4292], ["C", "2i", 0.2268, 0.012, 0.9173], ["C", "2i", 0.2385, 0.0304, 0.6584], ["C", "2i", 0.2353, 0.0353, 0.533], ["C", "2i", 0.2778, 0.6917, 0.7256], ["C", "2i", 0.2725, 0.8853, 0.2536], ["C", "2i", 0.2843, 0.8939, 0.1236], ["C", "2i", 0.3275, 0.7695, 0.3475], ["C", "2i", 0.3565, 0.7846, 0.09], ["C", "2i", 0.3716, 0.7931, 0.9555], ["C", "2i", 0.3994, 0.6612, 0.3131], ["C", "2i", 0.4166, 0.6693, 0.1846], ["H", "2i", 0.1068, 0.2053, 0.0835], ["H", "2i", 0.0845, 0.5733, 0.1535], ["H", "2i", 0.1582, 0.3697, 0.5906], ["H", "2i", 0.1697, 0.3812, 0.3626], ["H", "2i", 0.2159, 0.9699, 0.2782], ["H", "2i", 0.2134, 0.1651, 0.3312], ["H", "2i", 0.2752, 0.4263, 0.0489], ["H", "2i", 0.2641, 0.5013, 0.7036], ["H", "2i", 0.254, 0.9409, 0.5184], ["H", "2i", 0.3142, 0.7607, 0.4494], ["H", "2i", 0.4327, 0.7256, 0.6651], ["H", "2i", 0.4428, 0.5712, 0.3879], ["H", "2i", 0.4743, 0.5877, 0.1553], ["O", "2i", 0.1219, 0.2374, 0.8471], ["O", "2i", 0.4498, 0.7148, 0.9072], ["N", "2i", 0.2291, 0.0095, 0.0323], ["N", "2i", 0.2671, 0.9047, 0.7604], ["N", "2i", 0.2792, 0.9043, 0.8808]], "relaxed_in": "r²SCAN+rVV10", "starting_structure": "a measured one from the Crystallography Open Database"}, "values": {"r²SCAN_gap_without_the_coupling_eV": 2.0, "r²SCAN_gap_with_the_coupling_eV": 2.0, "valence_top_at": "near k = (0.48, 0.27, 0.35)", "conduction_bottom_at": "zone-boundary point k = (0, 0, 0.5)", "valence_spin_splitting_meV": 0, "valence_spin_splitting_coefficient_α_eV_Å": 0, "conduction_spin_splitting_meV": 0, "conduction_spin_splitting_coefficient_α_eV_Å": 0}, "ground_state": {"method": "r²SCAN+rVV10", "program": "dft", "energy_above_hull_meV_per_atom": 254, "magnetic_order": "none"}, "notes_on_the_results": {"notes": ["Without the coupling, neither edge is a threefold level that lies clear of the other bands, so no split-off energy is given.", "The remaining notes are on the crystal's structure and ground state.", "Its volume ends 7% smaller than in the measured structure from which it began. The calculation leaves out thermal and zero-point expansion.", "In our tests on crystals of molecules, so narrow a gap in r²SCAN+rVV10 was typically 25 to 40% narrower than HSE06's, which may itself be too narrow."]}, "run_times": {"this_property": ["r²SCAN single point, 2 runs (78 atoms): 16 s (72 k-points) and 19 s (12 k-points) on 16 vCPUs.", "r²SCAN single point with band energies, 3 runs (78 atoms, 12 k-points): from 27 s (bands at 45 k-points) to 35 s (bands at 30 k-points) on 16 vCPUs (Intel Xeon), summing to 91 s.", "r²SCAN+SOC single point with band energies (78 atoms, 12 k-points, with a search for the band edges over many further k-points): 19 s on 16 vCPUs (AMD EPYC).", "Together these used 39 vCPU-minutes."]}}